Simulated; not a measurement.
{"step": "CH3N(CH)CH3* → CH3N(CH)CH2* + H*", "face": "δ-Ni₂Si(100)", "about": "Part of a network of reactions for the thermal atomic layer deposition of Ni2Si on itself. The slab was cut from the crystal at rev-vdW-DF2's lattice (a = 5.016, b = 3.715, c = 7.040 Å), and is 6.9 Å thick, with its lowest 44% of atoms held and Ni outermost. In rev-vdW-DF2 it had the lowest surface energy, by only 1 to 3%, of 57 endings of 9 low-index faces that aren't polar, each in its smallest cell, at chemical potentials midway between those of the film's equilibria with its two neighbouring solids. In rev-vdW-DF2's tests of this slab with Cl, CO and an adatom, a finer k-mesh than the energies' moved an energy of adsorption by up to 0.007 eV (0.5%), a wider cell (where the site was the same) by 0.009 eV (0.7%), and more held layers by 0.07 eV (5.0%), where the percentages are of those energies' mean size. The film is taken to be this form of the crystal, though it may grow in another, or be amorphous.", "method": "Plane-wave PAW DFT in our DFT code. rev-vdW-DF2 made the structures and vibrations, from starts that learned potentials proposed, and r²SCAN+rVV10, optB88-vdW and RPBE are single points on those structures. optB88-vdW is close kin to rev-vdW-DF2, so their agreement shows little, and RPBE has no dispersion, so it binds large fragments too weakly. A star marks what is adsorbed. Each fragment is alone in its cell on a clean face, where a film that grows is crowded and rough. Energies are electronic, with no zero-point energy unless they say so. The slab is Ni48Si24, with its lowest 32 atoms held, in a cell of 1.05 nm² by 25 Å, with a dipole correction. Its k-mesh is 2×2 shifted for structures and 3×3 for energies, which are extrapolated from a Gaussian smearing of 0.2 eV. Each energy had a search for lower electronic states. rev-vdW-DF2's also tested for a magnet, and the other methods have spin only where it found one. Wavenumbers are with the slab held still, so by the reduced mass the stretch of a bond to one of its atoms is too low, by up to about half where that atom is much the lighter. Reactants and products are each at their lowest found, and apart, from runs that aren't among those timed here. Atoms count as bonded within 1.22 times the sum of their covalent radii plus 0.1 Å, and hollows of different stacking aren't told apart.", "search": "The learned potential PET-MAD began 18 scans and 40 guesses with the bonds half made, and refined the lowest, which it also tried at 24 other places. Another learned potential climbed from 32 copies of the lowest tops. DFT tried 3 of the lowest paths, and a lower one may exist. Moves between sites and conformers are taken to be faster than the step. One calculator jumped between all these structures, which is the likely cause of any warning on its trajectory's energy.", "known_errors": ["Against 15 barriers of small molecules on Ru, Rh, Ir and NiAl, derived from measurements (three are those of functionals that match molecular beams, one of them RPBE), the mean absolute error was 0.41 eV (46% of the mean size) in rev-vdW-DF2, 0.50 (55%) in r²SCAN+rVV10, 0.35 (39%) in optB88-vdW and 0.16 (18%) in RPBE. On average rev-vdW-DF2 put the 7 from the gas 0.56 eV (77%) too low, the 5 splittings on the surface 0.29 eV (31%) too low and the 3 recombinations 0.28 eV (22%) too high. In rev-vdW-DF2, 29 differences between them of over 0.2 eV (0.87 on average) were 58% off, and 86% had the right sign. So rev-vdW-DF2 missed our pass mark (0.2 eV and 25%, with differences under 50% off and 85% right in sign). RPBE met it. Trends between faces are barely tested. No measured case had a halogen, a precursor or a large ligand, or was on Mo or a silicide.", "A random 162 steps were searched again on PET-MAD alone, about three times as hard and from another seed. In rev-vdW-DF2 its top was over 0.1 eV lower (about 14% of a typical barrier) in 24, and that much higher in 11. Only 10 of the lower ones were converged saddles that lead to the products, and those were at most 0.5 eV lower.", "As a test of the program alone, VASP made r²SCAN+rVV10 single points on the same structures for 1099 steps of smaller fragments without spin. Its barriers differed from our DFT code's by a mean 0.004 eV (0.6% of their mean size), and by at most 0.03."], "outcome": "The top is a saddle that was converged on DFT's forces, with a negative curvature along its mode. DFT relaxations from its two sides gave the structures before and after it. Those could stop at 0.05 eV/Å, so either may be a shelf and no true minimum.", "top_above_the_reactants_eV": {"rev-vdW-DF2": 0.66, "r²SCAN+rVV10": 0.62, "optB88-vdW": 0.79, "RPBE": 0.92, "range": "0.30 eV, 40% of their mean size (0.17 eV without RPBE)"}, "reaction_energy_eV": {"rev-vdW-DF2": 0.1, "r²SCAN+rVV10": 0.05, "optB88-vdW": 0.2, "RPBE": 0.37, "range": "0.32 eV, 178% of their mean size (0.15 eV without RPBE)", "signs": "agree"}, "rates": {"about": "By transition-state theory, at kT/h over the highest in free energy of the top and the two sides, with no tunnelling, diffusion or count of equivalent paths. Where two fragments meet, a constant is per site, and is to be multiplied by both coverages. The adsorbate's atoms vibrate harmonically on a rigid slab, with imaginary modes and those under 50 cm⁻¹ raised to that, which understates the entropy of what is loosely bound.", "°C": [200, 300, 400], "forward": {"rev-vdW-DF2_zero_point_change_to_the_top_eV": -0.15, "rev-vdW-DF2_prefactor_over_the_top_at_300_°C_per_s": "5.9e+11", "log10_rate_constant_per_s": {"rev-vdW-DF2": [6.3, 7.3, 8.0], "r²SCAN+rVV10": [6.7, 7.6, 8.3], "optB88-vdW": [4.9, 6.2, 7.0], "RPBE": [3.6, 5.0, 6.1], "range": [3.1, 2.6, 2.2], "range_without_RPBE": [1.8, 1.4, 1.3]}}, "backward": {"rev-vdW-DF2_zero_point_change_to_the_top_eV": -0.01, "rev-vdW-DF2_prefactor_over_the_top_at_300_°C_per_s": "1.2e+13", "log10_rate_constant_per_s": {"rev-vdW-DF2": [7.3, 8.3, 9.1], "r²SCAN+rVV10": [7.1, 8.2, 8.9], "optB88-vdW": [6.9, 8.0, 8.8], "RPBE": [7.3, 8.4, 9.1], "range": [0.4, 0.4, 0.3], "range_without_RPBE": [0.4, 0.3, 0.3]}}}, "in_rev-vdW-DF2": {"apart": {"CH3N(CH)CH3*": "C to 1 Ni", "CH3N(CH)CH2*": "C to 1 Ni (×2)", "H*": "H to 2 Ni"}, "along_the_path": {"before": {"eV_against_the_top_on_the_structures_mesh": -0.65, "parting_C8–H9_Å": 1.11, "bonded": "C to 1 Ni"}, "top": {"eV_against_the_top_on_the_structures_mesh": 0.0, "parting_C8–H9_Å": 1.59, "bonded": "C to 1 Ni (×2); H to 1 Ni"}, "after": {"eV_against_the_top_on_the_structures_mesh": -0.58, "parting_C8–H9_Å": 2.6, "bonded": "C to 1 Ni (×2); H to 2 Ni"}}, "at_the_top": {"bonds_to_the_slab_Å": {"C1–Ni(s)": [1.86], "C8–Ni(s)": [2.09], "H9–Ni(s)": [1.51]}, "own_bonds_Å": {"C1–N3": 1.33, "N3–C4": 1.47, "N3–C8": 1.44}, "bader_charge_e": -0.1, "bader_charges_e": {"C1": 0.33, "N3": -1.12, "C4": 0.32, "C8": 0.18}, "work_function_eV": {"clean": 4.95, "with_it": 3.84}, "d_band_centre_of_the_bonded_atoms_when_clean_eV": -1.33, "largest_move_of_a_slab_atom_Å": 0.33, "wavenumbers_cm-1": "945i 47 88 136 145 198 298 307 406 478 568 642 719 813 875 979 1092 1103 1117 1187 1328 1378 1397 1430 1443 1475 1828 2929 2970 2997 2999 3060 3065", "structure_Å": "C1 0.00 0.00 1.75; H2 0.96 -0.11 2.28; N3 -0.80 0.83 2.42; C4 -0.29 1.66 3.52; H5 0.73 1.36 3.77; H6 -0.28 2.72 3.19; H7 -0.95 1.57 4.39; C8 -2.15 1.12 2.02; H9 -1.85 2.38 1.10; H10 -2.66 1.68 2.81; H11 -2.68 0.18 1.82; Ni(s) -0.12 -0.79 0.07; Ni(s) -2.69 1.66 0.07"}}, "run_times": ["a search for a fragment's poses with the learned potential PET-MAD (83 atoms): 540 s on 16 vCPUs (AMD EPYC).", "a search for a step's saddles with the learned potential PET-MAD (83 atoms): 552 s on 16 vCPUs (AMD EPYC).", "rev-vdW-DF2 search for a saddle and its ends in our DFT code, with the learned potential PET-MAD choosing the steps, 2 runs (83 atoms): 376 to 459 s each on 16 vCPUs (AMD EPYC).", "rev-vdW-DF2 relaxation of a slab in our DFT code (72 atoms): 23 s on 16 vCPUs (AMD EPYC).", "rev-vdW-DF2 single point on a slab in our DFT code, with a search for lower electronic states, 3 runs (72 to 83 atoms): 17 to 706 s each on 16 vCPUs (AMD EPYC, Intel Xeon).", "r²SCAN+rVV10 single point on a slab in our DFT code, with a search for lower electronic states, 2 runs (72 to 83 atoms): 100 to 139 s each on 16 vCPUs (AMD EPYC).", "optB88-vdW single point on a slab in our DFT code, with a search for lower electronic states, 2 runs (72 to 83 atoms): 37 to 46 s each on 16 vCPUs (AMD EPYC).", "RPBE single point on a slab in our DFT code, with a search for lower electronic states, 2 runs (72 to 83 atoms): 30 to 42 s each on 16 vCPUs (AMD EPYC).", "searches for saddles and their ends with a learned potential, and not DFT (83 atoms): 16 s on one shared H100.", "rev-vdW-DF2 force constants of an adsorbate by finite differences in our DFT code, 2 runs (83 atoms): 440 to 444 s each on 16 vCPUs (AMD EPYC)."]}